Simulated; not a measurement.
{"step": "W(C2H5)F2* → WF2* + C2H5*", "face": "W(110)", "about": "Part of a network of reactions for the thermal atomic layer deposition of W on itself. The slab was cut from the crystal at rev-vdW-DF2's lattice (a = 3.172 Å), and is 6.7 Å thick, with its lowest 50% of atoms held. In rev-vdW-DF2's tests of this slab with Cl, CO and an adatom, a finer k-mesh than the energies' moved an energy of adsorption by up to 0.04 eV (2.1%), a wider cell (where the site was the same) by 0.010 eV (0.5%), and more held layers by 0.02 eV (0.8%), where the percentages are of those energies' mean size.", "method": "Plane-wave PAW DFT in our DFT code. rev-vdW-DF2 made the structures and vibrations, from starts that learned potentials proposed, and r²SCAN+rVV10, optB88-vdW and RPBE are single points on those structures. optB88-vdW is close kin to rev-vdW-DF2, so their agreement shows little, and RPBE has no dispersion, so it binds large fragments too weakly. A star marks what is adsorbed. Each fragment is alone in its cell on a clean face, where a film that grows is crowded and rough. Energies are electronic, with no zero-point energy unless they say so. The slab is W64, with its lowest 32 atoms held, in a cell of 1.14 nm² by 25 Å, with a dipole correction. Its k-mesh is 3×3 for structures and 3×3 for energies, which are extrapolated from a Gaussian smearing of 0.2 eV. Each energy had a search for lower electronic states. rev-vdW-DF2's also tested for a magnet, and the other methods have spin only where it found one. Wavenumbers are with the slab held still, so by the reduced mass the stretch of a bond to one of its atoms is too low, by up to about half where that atom is much the lighter. Reactants and products are each at their lowest found, and apart, from runs that aren't among those timed here. Atoms count as bonded within 1.22 times the sum of their covalent radii plus 0.1 Å, and hollows of different stacking aren't told apart.", "search": "The learned potential PET-MAD began 18 scans and 40 guesses with the bonds half made, and refined the lowest, which it also tried at 24 other places. Another learned potential climbed from 32 copies of the lowest tops. DFT tried 3 of the lowest paths, and a lower one may exist. Moves between sites and conformers are taken to be faster than the step. One calculator jumped between all these structures, which is the likely cause of any warning on its trajectory's energy.", "known_errors": ["Against 15 barriers of small molecules on Ru, Rh, Ir and NiAl, derived from measurements (three are those of functionals that match molecular beams, one of them RPBE), the mean absolute error was 0.41 eV (46% of the mean size) in rev-vdW-DF2, 0.50 (55%) in r²SCAN+rVV10, 0.35 (39%) in optB88-vdW and 0.16 (18%) in RPBE. On average rev-vdW-DF2 put the 7 from the gas 0.56 eV (77%) too low, the 5 splittings on the surface 0.29 eV (31%) too low and the 3 recombinations 0.28 eV (22%) too high. In rev-vdW-DF2, 29 differences between them of over 0.2 eV (0.87 on average) were 58% off, and 86% had the right sign. So rev-vdW-DF2 missed our pass mark (0.2 eV and 25%, with differences under 50% off and 85% right in sign). RPBE met it. Trends between faces are barely tested. No measured case had a halogen, a precursor or a large ligand, or was on Mo or a silicide.", "In all 26 whole reactions that were checked against tabulated enthalpies (of metal halides, carbonyls and RuO₄), all four methods put the way from the gaseous precursor to the film too far uphill, by a mean 1.6 to 1.9 eV a molecule (47% to 57% of the mean size). Their spread doesn't show this error, and how it's shared among the steps is unknown.", "A random 162 steps were searched again on PET-MAD alone, about three times as hard and from another seed. In rev-vdW-DF2 its top was over 0.1 eV lower (about 14% of a typical barrier) in 24, and that much higher in 11. Only 10 of the lower ones were converged saddles that lead to the products, and those were at most 0.5 eV lower.", "As a test of the program alone, VASP made r²SCAN+rVV10 single points on the same structures for 1099 steps of smaller fragments without spin. Its barriers differed from our DFT code's by a mean 0.004 eV (0.6% of their mean size), and by at most 0.03."], "outcome": "The top is a saddle that was converged on DFT's forces, with a negative curvature along its mode. DFT relaxations from its two sides gave the structures before and after it. Those could stop at 0.05 eV/Å, so either may be a shelf and no true minimum.", "top_above_the_reactants_eV": {"rev-vdW-DF2": 0.54, "r²SCAN+rVV10": 0.57, "optB88-vdW": 0.54, "RPBE": 0.63, "range": "0.09 eV, 16% of their mean size (0.03 eV without RPBE)"}, "reaction_energy_eV": {"rev-vdW-DF2": -0.37, "r²SCAN+rVV10": -0.47, "optB88-vdW": -0.27, "RPBE": -0.12, "range": "0.35 eV, 114% of their mean size (0.20 eV without RPBE)", "signs": "agree"}, "rates": {"about": "By transition-state theory, at kT/h over the highest in free energy of the top and the two sides, with no tunnelling, diffusion or count of equivalent paths. Where two fragments meet, a constant is per site, and is to be multiplied by both coverages. The adsorbate's atoms vibrate harmonically on a rigid slab, with imaginary modes and those under 50 cm⁻¹ raised to that, which understates the entropy of what is loosely bound.", "°C": [200, 300, 400], "forward": {"rev-vdW-DF2_zero_point_change_to_the_top_eV": -0.05, "rev-vdW-DF2_prefactor_over_the_top_at_300_°C_per_s": "4.8e+12", "log10_rate_constant_per_s": {"rev-vdW-DF2": [7.4, 8.3, 9.0], "r²SCAN+rVV10": [7.0, 8.1, 8.8], "optB88-vdW": [7.4, 8.4, 9.0], "RPBE": [6.5, 7.6, 8.4], "range": [0.9, 0.8, 0.6], "range_without_RPBE": [0.4, 0.3, 0.2]}}, "backward": {"rev-vdW-DF2_zero_point_change_to_the_top_eV": -0.01, "rev-vdW-DF2_prefactor_over_the_top_at_300_°C_per_s": "1.9e+13", "log10_rate_constant_per_s": {"rev-vdW-DF2": [3.6, 5.3, 6.6], "r²SCAN+rVV10": [2.2, 4.2, 5.5], "optB88-vdW": [4.7, 6.2, 7.3], "RPBE": [5.4, 6.8, 7.8], "range": [3.2, 2.6, 2.3], "range_without_RPBE": [2.5, 2.0, 1.8]}}}, "in_rev-vdW-DF2": {"apart": {"W(C2H5)F2*": "W to 4 W; C to 1 W; H to 1 W; F to 1 W", "WF2*": "W to 4 W; F to 1 W (×2)", "C2H5*": "C to 3 W; H to 1 W (×3); C to 1 W"}, "along_the_path": {"before": {"eV_against_the_top_on_the_structures_mesh": -0.54, "parting_W1–C2_Å": 2.18, "bonded": "W to 4 W; C to 1 W; H to 1 W; F to 1 W"}, "top": {"eV_against_the_top_on_the_structures_mesh": 0.0, "parting_W1–C2_Å": 2.74, "bonded": "W to 4 W; C to 1 W; F to 1 W"}, "after": {"eV_against_the_top_on_the_structures_mesh": -0.72, "parting_W1–C2_Å": 3.98, "bonded": "W to 4 W; C to 3 W; H to 1 W (×3); C to 1 W; F to 1 W"}}, "at_the_top": {"bonds_to_the_slab_Å": {"W1–W(s)": [2.56, 2.58, 2.79, 2.98], "C2–W(s)": [2.27], "F9–W(s)": [2.18]}, "own_bonds_Å": {"C2–H4": 1.15, "C2–C5": 1.53, "W1–F9": 2.02, "W1–F10": 1.93}, "bader_charge_e": -0.81, "bader_charges_e": {"W1": 0.96, "C2": -0.39, "C5": 0.03, "F9": -0.68, "F10": -0.66}, "work_function_eV": {"clean": 5.02, "with_it": 5.13}, "d_band_centre_of_the_bonded_atoms_when_clean_eV": 0.0, "largest_move_of_a_slab_atom_Å": 0.15, "wavenumbers_cm-1": "133i 52 74 94 134 146 158 169 203 217 247 288 377 443 552 586 835 926 979 1122 1143 1332 1359 1377 1428 2441 2697 2785 2940 3015", "structure_Å": "W1 0.00 0.00 1.98; C2 -2.04 1.82 2.19; H3 -1.17 1.84 2.90; H4 -2.15 2.95 2.13; C5 -3.25 1.25 2.94; H6 -3.11 0.20 3.20; H7 -3.49 1.82 3.85; H8 -4.19 1.31 2.33; F9 1.58 -1.22 2.30; F10 -0.30 -0.01 3.88; W(s) -0.87 -1.46 0.03; W(s) -1.70 1.11 0.07; W(s) 1.89 -1.40 0.14; W(s) 1.06 1.24 -0.01"}}, "run_times": ["a search for a fragment's poses with the learned potential PET-MAD (74 atoms): 624 s on 16 vCPUs (AMD EPYC).", "a search for a step's saddles with the learned potential PET-MAD (74 atoms): 709 s on 16 vCPUs (Intel Xeon).", "rev-vdW-DF2 search for a saddle and its ends in our DFT code, with the learned potential PET-MAD choosing the steps (74 atoms): 3,486 s on 16 vCPUs (Intel Xeon).", "rev-vdW-DF2 relaxation of a slab in our DFT code (64 atoms): 78 s on 16 vCPUs (Intel Xeon).", "rev-vdW-DF2 single point on a slab in our DFT code, with a search for lower electronic states, 3 runs (64 to 74 atoms): 122 to 736 s each on 16 vCPUs (AMD EPYC, Intel Xeon).", "r²SCAN+rVV10 single point on a slab in our DFT code, with a search for lower electronic states, 2 runs (64 to 74 atoms): 151 to 230 s each on 16 vCPUs (AMD EPYC).", "optB88-vdW single point on a slab in our DFT code, with a search for lower electronic states, 2 runs (64 to 74 atoms): 45 to 82 s each on 16 vCPUs (AMD EPYC).", "RPBE single point on a slab in our DFT code, with a search for lower electronic states, 2 runs (64 to 74 atoms): 29 to 127 s each on 16 vCPUs (AMD EPYC, Intel Xeon).", "searches for saddles and their ends with a learned potential, and not DFT (74 atoms): 30 s on one shared H100.", "rev-vdW-DF2 force constants of an adsorbate by finite differences in our DFT code, 2 runs (74 atoms): 1,706 to 2,062 s each on 16 vCPUs (Intel Xeon)."]}